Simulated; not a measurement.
{"formula": "K3MoF7", "space_group": "Cm", "property": "relaxed structure and formation energy", "method": {"name": "r²SCAN+U (U = 2.7 eV on Mo)", "program": "dft", "known_error": "On oxides and halides with a U in our tests, it missed measured formation enthalpies by 0.03 eV per atom and volumes by 1% on average. Its competing phases and elements may have used any of our builds. Put on one zero, their energies agreed within 0.13 meV per atom in nine of ten, but about one magnetic run in fifty ended in another state."}, "notes": ["The hull is built from a list of measured and predicted phases of these elements, in the same method. Most of those were relaxed by a learned potential and then loosely by DFT, which in a few left the potential's cell as it was.", "The energies of the metals with a U, and of O₂, F₂ and Cl₂, each have a shift that is fitted to measured formation enthalpies.", "In our tests on fluorides of Cr and Co, the method favoured the metal's higher valence by about 0.2 eV per metal atom, which bears on the energy above the hull.", "A label such as K1 counts that element's sites, in the structure's order.", "The formation energy is relative to bcc K, Mo's fitted energy and F₂'s fitted energy.", "Our list of phases has no other structure of this formula, so none was compared.", "The gap in r²SCAN+U may be too narrow, but a U on Mo or W can also open a gap in a crystal that is really a metal.", "r²SCAN+U can choose the wrong magnetic order, or give one to a crystal that really has none."], "caution": "Some of these results are doubtful; see the notes after them.", "values": {"formation_energy_eV_per_atom": -2.986, "energy_above_hull_meV_per_atom": 0, "band_gap_eV": 3.53, "gap_is_direct": false, "least_direct_gap_eV": 3.54, "density_g_per_cm3": 3.02, "volume_Å3_per_atom": 17.31, "magnetic_order": "ferromagnetic", "kind_of_order_is_decided_in_this_method": false, "net_moment_μB_per_formula_unit": 2.0, "dimensions_of_bonding": 3, "is_polar": true, "nearest_neighbours_Å": {"Mo–F": 2.01, "K–F": 2.56}, "neighbours": {"K1": "7 F (5 at 2.56 to 2.67 and 2 at 3.01 Å)", "K2": "7 F at 2.58 to 2.78 Å", "Mo": "7 F at 2.01 to 2.05 Å", "F1, F2, F3 and F5": "1 Mo at 2.02 to 2.05 Å and 3 K at 2.56 to 2.75 Å", "F4": "1 Mo at 2.01 Å and 3 K (1 at 2.69, 1 at 2.78 and 1 at 3.01 Å)"}, "shortest_distances_of_other_pairs_Å": {"K–K": 3.8, "K–Mo": 3.89}, "lowest_mixture_of_other_formulas": [{"formula": "K2MoF6", "space_group": "P-3m1", "share_of_atoms": 0.818, "formation_energy_eV_per_atom": -2.986, "structure_is_from": "our own calculations"}, {"formula": "KF", "space_group": "Fm-3m", "share_of_atoms": 0.182, "formation_energy_eV_per_atom": -2.939, "structure_is_from": "the Materials Project"}], "energy_above_that_mixture_meV_per_atom": -9}, "structure": {"cell": {"a": 8.416, "b": 8.129, "c": 6.759, "beta": 124.55}, "sites": [["K", "2a", 0, 0, 0], ["K", "4b", 0.007, 0.2662, 0.517], ["Mo", "2a", 0.4595, 0, 0.9831], ["F", "2a", 0.1666, 0, 0.7637], ["F", "2a", 0.3655, 0, 0.2047], ["F", "2a", 0.6357, 0, 0.8695], ["F", "4b", 0.1379, 0.3333, 0.2296], ["F", "4b", 0.3784, 0.213, 0.7865]], "relaxed_in": "r²SCAN+U (U = 2.7 eV on Mo)", "before_relaxation": {"source": "a calculated one from the Open Quantum Materials Database", "space_group": "Cm", "cell": {"a": 8.134, "b": 7.902, "c": 6.481, "beta": 123.1}, "sites": [["K", "2a", 0, 0, 0], ["K", "4b", 0.0068, 0.2621, 0.486], ["Mo", "2a", 0.4579, 0, 0.9557], ["F", "2a", 0.1593, 0, 0.7349], ["F", "2a", 0.3596, 0, 0.1869], ["F", "2a", 0.6361, 0, 0.8289], ["F", "4b", 0.1457, 0.3304, 0.2082], ["F", "4b", 0.3764, 0.2219, 0.7615]]}}, "notes_on_the_results": {"notes": ["DFT reaches this structure both by itself and after a learned potential has taken the relaxation's first steps. No distortion of lower symmetry was looked for, except any that an order of spins or orbitals brings, so the crystal may be unstable against one.", "The lowest orders that were compared lie within 1 meV per magnetic atom of each other, so in this method the crystal would order only below about 10 K, if at all, unless other pairs of spins couple more strongly.", "The relaxed crystal is itself among the listed phases, one from OQMD.", "The magnetic order is undecided, since the lowest states are too close to rank with confidence.", "Occupations of the d shells' natural orbitals, out of 1 for each spin, with U = 2.7 eV on Mo: Mo, majority 0.98 × 2, 0.28, 0.27, 0.25 and minority 0.25 × 2, 0.22, 0.13 × 2.", "The electrons with a U may settle in several states, and this is the lowest that a search found in this cell.", "The band gap is indirect, from a point near k = (0.48, 0, −0.18) to the zone-boundary point k = (1, 0, −0.5). Both edges of the gap belong to the majority spin. The least direct gap within one spin lies at the zone-boundary point k = (1, 0, −0.5). Here k is in the reciprocal axes of the conventional cell."]}, "run_times": {"relaxation_and_ground_state": ["The learned potential PET-MAD, first guess at the structure, which DFT may not use (11 atoms): 12 s on 4 vCPUs (AMD EPYC).", "r²SCAN+U single point, 13 runs (spin-polarised): from 12 s (11 atoms, 60 k-points, light settings) to 22 s (22 atoms, 30 k-points, light settings) on 4 vCPUs (AMD EPYC), summing to 3.6 min.", "r²SCAN+U single point, 5 runs (spin-polarised): from 14 s (22 atoms, 32 k-points, light settings) to 27 s (22 atoms, 120 k-points) on 16 vCPUs (AMD EPYC), summing to 86 s.", "r²SCAN+U search for the lowest filling of the orbitals, 3 runs (11 atoms, 18 k-points, spin-polarised, light settings): 9 to 27 s each on 4 vCPUs (AMD EPYC), summing to 56 s.", "r²SCAN+U relaxation, 3 runs (11 atoms, spin-polarised): from 11 s (60 k-points, 2 steps) to 22 s (60 k-points, 8 steps) on 16 vCPUs (AMD EPYC), summing to 46 s.", "r²SCAN+U single point (11 atoms, 60 k-points, light settings): 8 s on 4 vCPUs (AMD EPYC).", "r²SCAN+U single point with band energies, 2 runs (11 atoms, 240 k-points, spin-polarised): 22 s (bands at 64 k-points) and 23 s (bands at 117 k-points) on 16 vCPUs (AMD EPYC).", "Together these used 67 vCPU-minutes."]}}